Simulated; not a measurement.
{"material": "amorphous Ni₆₄Zr₁₉Ti₁₇", "nominal_atomic_percent": {"Ni": 64.0, "Ti": 17.0, "Zr": 19.0}, "how_its_cells_were_made": "The learned potential PET-MAD-S 1.6 cooled 6 melts of about 100 atoms (starting temperature 1800 to 2100 K) at 14 to 16 K/ps, with its pressure corrected to DFT's, to 45% of their starting temperature, and then to 300 K in a few ps. VASP, in r²SCAN at one k-point, without spin, then relaxed each glass's atoms and volume at 0 K. So fast a quench leaves more disorder than a real glass has, and the composition may really crystallise or unmix.", "cell": "Number 4 of 6. One cell's values scatter about the glass's.", "atoms_in_the_cell": {"Ni": 64, "Ti": 17, "Zr": 19}, "structure": {"method": "A learned potential's quench, relaxed in r²SCAN by VASP.", "cubic_cell_side_angstrom": 11.083, "positions_angstrom": {"Ni": [[1.16, 4.65, 0.05], [5.35, 3.43, 6.82], [10.9, 6.5, 8.05], [8.5, 5.86, 7.95], [6.08, 11.07, 8.46], [3.58, 0.22, 8.24], [4.14, 7.95, 6.71], [6.0, 5.59, 11.03], [0.43, 8.72, 8.38], [3.43, 0.79, 4.68], [3.65, 8.04, 2.5], [6.04, 8.97, 5.75], [6.52, 3.57, 2.89], [0.29, 7.75, 6.12], [10.48, 10.48, 6.76], [8.66, 3.33, 9.25], [1.04, 3.1, 7.2], [0.34, 8.82, 10.97], [3.98, 4.06, 8.77], [2.87, 3.82, 1.57], [5.92, 11.06, 3.64], [5.12, 2.04, 8.91], [5.16, 4.47, 4.72], [5.75, 1.45, 1.46], [10.48, 2.32, 2.87], [8.31, 10.85, 8.14], [1.92, 4.97, 8.51], [7.63, 7.56, 0.58], [3.45, 8.82, 8.99], [8.26, 10.1, 3.35], [9.45, 7.67, 9.96], [8.47, 5.44, 10.54], [2.8, 5.36, 3.96], [7.22, 3.45, 0.48], [5.91, 1.98, 4.98], [6.6, 10.23, 1.22], [8.98, 7.47, 2.88], [8.06, 8.25, 5.01], [2.09, 6.28, 1.66], [9.7, 0.98, 4.69], [4.78, 6.96, 4.61], [9.96, 4.39, 7.02], [2.16, 7.11, 7.39], [4.43, 6.52, 8.76], [4.06, 9.43, 4.59], [7.15, 1.93, 7.53], [1.86, 10.4, 9.69], [0.37, 6.59, 3.64], [7.03, 7.14, 9.31], [1.88, 10.23, 3.75], [7.06, 5.84, 4.07], [10.68, 3.34, 5.02], [1.19, 0.8, 7.9], [10.85, 11.07, 2.73], [3.28, 1.56, 1.05], [9.51, 4.61, 3.13], [2.77, 9.11, 0.43], [0.87, 2.41, 0.95], [2.3, 3.22, 4.91], [1.87, 1.65, 2.96], [3.54, 5.28, 10.84], [9.95, 1.0, 0.72], [10.78, 2.13, 9.83], [7.41, 9.51, 10.05]], "Ti": [[4.86, 3.2, 0.03], [2.38, 7.63, 4.68], [3.99, 10.55, 2.37], [5.74, 8.79, 8.24], [7.71, 5.45, 1.81], [3.78, 5.37, 6.53], [0.85, 4.24, 2.87], [1.03, 5.22, 6.03], [0.93, 1.14, 5.18], [5.0, 0.06, 6.27], [9.7, 3.45, 0.69], [4.22, 2.62, 3.24], [6.49, 6.54, 6.42], [3.29, 2.24, 6.86], [10.7, 4.6, 9.33], [1.36, 0.05, 0.86], [1.15, 8.55, 2.18]], "Zr": [[7.62, 1.2, 10.35], [6.49, 4.5, 8.77], [2.13, 9.81, 6.69], [7.79, 3.58, 5.48], [1.85, 7.03, 10.01], [10.39, 10.67, 9.48], [7.77, 11.01, 5.7], [4.57, 11.01, 10.57], [8.87, 8.4, 7.59], [10.46, 6.38, 1.0], [10.48, 9.32, 4.48], [4.72, 5.6, 2.24], [6.36, 8.35, 3.01], [9.23, 9.53, 1.14], [2.25, 2.39, 9.74], [9.42, 6.2, 5.25], [9.82, 1.85, 7.32], [5.02, 7.94, 0.05], [8.02, 1.48, 2.6]]}}, "density": {"method": "The volume that VASP's r²SCAN gave after the learned potential's quench.", "known_error": "Against 31 measured amorphous metals it was 3% high on average, and its root-mean-square error in a change was 9%.", "g_per_cm3": 7.69}, "resistivity": {"method": "Calculated by the Kubo–Greenwood formula, in r²SCAN without spin, by our plane-wave PAW DFT code, at 500 eV on a shifted 3×3×3 mesh. The formula's delta function is broadened to a half-width of 0.1 eV at 1/e of its height. The conductivity is averaged over the axes. The structure is VASP's relaxed one, with no thermal motion, so the temperature enters only by the Fermi function. Spin–orbit coupling, localisation beyond the cell, and a real sample's impurities, voids and surfaces are left out.", "known_error": "It narrowly missed our bar on 93 measured amorphous metals with under 40% of Mn, Fe and Co. It was about 10% low on average, and the root-mean-square error of the logarithm was 26% (32% among films), against 53% for one constant. By a split made afterwards, the 71 that are based on transition metals give 21% against 28%, with 83% of clearly different pairs in the right order, where our bar is 85%. All ten that measure over 300 µΩ cm came out at 0.4 to 0.7 of that. Only one of the 93 held nitrogen, and none was a boride or phosphide of an early transition metal.", "at_300_k_microohm_cm": 171.0, "at_other_broadenings_microohm_cm": {"0.05 eV": 177.0, "0.2 eV": 170.0, "0.4 eV": 169.0}, "notes_on_the_results": {"cautions": ["Among the checked alloys that were calculated at 100 to 200 µΩ cm, one constant did as well as this method (22%), so a small difference from another such alloy may not be real."]}}, "density_of_states": {"method": "Our sums over the same levels, in r²SCAN without spin, by our plane-wave PAW DFT code, each broadened by exp(−x²/s²) with s = 0.15 eV, and counting both spins.", "known_error": "It wasn't checked against measurements. A measured Sommerfeld coefficient is larger than the bare one, by the electrons' coupling to vibrations and spins.", "at_the_fermi_level_per_ev_and_atom": 0.75}, "run_times": ["r²SCAN ground state and Kubo–Greenwood sums in our DFT code (100 atoms): 275 s on 16 vCPUs (AMD EPYC)."]}